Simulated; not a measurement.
{"material": "ZrO2 with La on 6.25% of the cation sites and compensating vacancies on 1.56% of the O sites, as a (111) film at -3% biaxial strain", "wanted": "its permittivity, stiffness and piezoelectric constants", "series": ["Fluorite oxides with 2 La on cation sites and 1 anion vacancy, in a cell of 32 formula units, as a (111) film at -3% strain: the host changes", "ZrO2 with 2 X on cation sites and 1 anion vacancy, in a cell of 32 formula units, as a (111) film at -3% strain: the element X changes", "ZrO2 with 2 La on cation sites and 1 anion vacancy, in a cell of 32 formula units, as a (111) film: the strain changes"], "method": "Plane-wave PAW DFT in our DFT code, at 0 K, in a neutral periodic cell of 32 formula units, Zr30La2O63, with a smooth cutoff centred at 570 eV (510 in HSE06). Structures were searched with the learned potential PET-MAD, and relaxed on the forces of r²SCAN+rVV10. The cations are in one fixed quasi-random arrangement. Vacancies and guest anions are on the lowest sites that a search of each stress-free phase found. The search for the tetragonal phase leans against forms in which Hf and Zr lose their eighth bond, so such a form can lie lower. The film is a bulk cell with no surfaces, whose plane is held at this strain from the same composition's stress-free polar phase (positive is tensile). It can stretch and shear out of that plane. The other phases are clamped to that plane, each in the lowest of the orientations that fit it best. One that wasn't found may last in an orientation that fits less well. Values in r²SCAN, PBEsol and LDA are each relaxed again in that functional, on its own lattice. Gaps are between the last filled and the first empty level on four k-points that include Γ, after a search for lower electronic states, and HSE06's are on the r²SCAN+rVV10 structures. Optical permittivities and Born charges are by perturbation theory, on k-points that our DFT code refines. The ions' harmonic response, the stiffness and the Berry phases are by finite differences on the k-point (¼, ¼, ¼).", "definitions": "Permittivities are relative and at fixed strain, stiffnesses are at fixed field, and piezoelectric constants are the proper ones. All are those of one domain, with no part from moving walls, hopping defects or a change of phase. Axes 1, 2 and 3 are x, y and z, which lie along or near each cell's a, b and c. In the polar phase a is the long axis, and c points along the polarisation as counted from the fluorite structure. The tetragonal phase has a cell like the fluorite's, and its fourfold axis is that of its largest shift, which is usually a. d33f is along the normal of the film, with the plane across it clamped. A mean is a third of the trace. Stiffnesses are the slopes of the stress in the strained state, and C13 is that of σ3. The effective polar frequency is that at which one vibration with all the Born charges' strength would give the ions' part of the permittivity. The shifts are means along axis 3, for a field or a strain along it, and linearity is tested only there. Coordinations are Hoppe's effective ones.", "known_errors": ["Mean errors of r²SCAN+rVV10 against measurements at room temperature, with marks that were set beforehand: monoclinic and polar fluorites' static permittivity, 17% on 4 values (mark 25%); bulk yttria-stabilised zirconia's static permittivity, 21% on 4 values (mark 20%) and 44% on 1 change with doping, which misses; doped tetragonal and cubic films' static permittivity, 41% on 6 values (mark 25%), which misses; yttria-stabilised zirconia's optical permittivity, 9% on 1 value (mark 10%).", "For HfO2 and its alloys alone, the sizes were off by these amounts: static permittivity −31 to +145% (8 values).", "For ZrO2 and its alloys alone, the sizes were off by these amounts: static permittivity −11 to +27% (6 values); optical permittivity +9% (1 value).", "Laboratories differ by up to about half on these permittivities. Stiffnesses, piezoelectric constants, strained films and uncompensated vacancies weren't checked against measurements.", "Against denser k-meshes, in one or two doped cells, the semilocal permittivities, stiffnesses and e33 moved by 0.2% at most, and the shears' e by under 2%, but the one k-point splits tetragonal HfO2's two equal principal values by up to 6%.", "In 16 polar cells VASP, along our DFT code's patterns of shifts, differed on average by 2.9% in the ions' part of ε33, 3.7% in e33 and 0.6% in C33.", "In 3 doped hafnias, the standard deviation between two or three quasi-random arrangements was 0 to 2% in the monoclinic phase's mean static permittivity, 1 to 5% in the polar one's, 18 to 39% in the tetragonal one's and 7 to 43% in e33.", "In 5 doped zirconias, the standard deviation between two or three quasi-random arrangements was 0 to 1% in the monoclinic phase's mean static permittivity, 1 to 10% in the polar one's, 2 to 7% in the tetragonal one's and 3 to 32% in e33."], "doubts": ["Some of these results are doubtful; see the notes after them."], "phases": {"polar orthorhombic (Pca2₁)": {"mean_static_permittivity": {"r²SCAN+rVV10": 29.3, "r²SCAN": 33.1}, "static_permittivity_normal_to_the_film": {"r²SCAN+rVV10": 30.7, "r²SCAN": 34.1}, "static_permittivity_11_22_33": {"r²SCAN+rVV10": [21.7, 26.5, 39.8], "r²SCAN": [21.9, 28.5, 49.0]}, "mean_optical_permittivity": {"r²SCAN+rVV10": 5.0, "r²SCAN": 4.97}, "e33_C_per_m2": {"r²SCAN+rVV10": -2.8, "r²SCAN": -2.3}, "e31_C_per_m2": {"r²SCAN+rVV10": -0.55, "r²SCAN": -0.48}, "e32_C_per_m2": {"r²SCAN+rVV10": -2.82, "r²SCAN": -2.96}, "e15_C_per_m2": {"r²SCAN+rVV10": 0.1, "r²SCAN": 0.11}, "e24_C_per_m2": {"r²SCAN+rVV10": 0.94, "r²SCAN": 1.07}, "d33f_pm_per_V": {"r²SCAN+rVV10": -12.3, "r²SCAN": -18.75}, "C11_C22_C33_GPa": {"r²SCAN+rVV10": [385, 366, 373], "r²SCAN": [356, 373, 390]}, "C23_C13_C12_GPa": {"r²SCAN+rVV10": [128, 142, 167], "r²SCAN": [134, 132, 154]}, "C44_C55_C66_GPa": {"r²SCAN+rVV10": [74, 68, 101], "r²SCAN": [65, 52, 87]}, "gap_eV": {"r²SCAN+rVV10": 3.98, "r²SCAN": 4.06, "HSE06": 5.09}, "lattice_constants_A": {"r²SCAN+rVV10": [5.233, 5.051, 5.109], "r²SCAN": [5.251, 5.068, 5.128]}, "no_value": {"PBEsol": "It relaxed to a structure nearer to the tetragonal phase. It ended 0.28 Å rms from the pure tetragonal phase, with 1 atom over 0.7 Å from its sites, and 20% of the way to the polar phase.", "LDA": "It relaxed to a structure nearer to the tetragonal phase. It ended 0.21 Å rms from the pure tetragonal phase, with 1 atom over 0.7 Å from its sites, and 13% of the way to the polar phase."}, "what_explains_them_in_r²SCAN+rVV10": {"angles_deg": [87.2, 87.5, 87.7], "volume_per_cation_site_A3": 33.66, "density_g_per_cm3": 6.201, "by_element": {"La": {"coordination": 7.1, "bond_A": 2.398, "bader_charge_e": 2.14, "mean_born_charge_e": 4.34, "shift_against_O_pm_per_MV_per_cm": 1.36, "shift_against_O_pm_per_percent_of_strain": -2.31}, "Zr": {"coordination": 6.5, "bond_A": 2.122, "bader_charge_e": 2.68, "mean_born_charge_e": 5.35, "shift_against_O_pm_per_MV_per_cm": 1.72, "shift_against_O_pm_per_percent_of_strain": -1.83}, "O": {"coordination": 3.3, "bond_A": 2.127, "bader_charge_e": -1.34, "mean_born_charge_e": -2.69}}, "mean_stress_in_the_plane_GPa": -11.0, "anions'_mean_polar_shift_A": 0.263, "vacancies'_and_guest_anions'_sites": [{"what": "anion vacancy", "bonded_sites": ["La", "Zr", "Zr"], "nearest_dopant_A": 2.0}], "effective_polar_frequency_per_cm": 276, "ions'_part_of_the_permittivity_33": {"linear": 34.8, "between fields of ±1 MV/cm": 37.4}, "with_the_ions_clamped": {"e33_C_per_m2": 0.61, "C33_GPa": 452}, "ions'_part_of_e33_C_per_m2": {"linear": -3.42, "between strains of ±0.5%": -3.41}}}, "tetragonal (P4₂/nmc)": {"orientation": "It has its fourfold axis at about 55° to the film's normal.", "mean_static_permittivity": {"r²SCAN+rVV10": 38.2, "r²SCAN": 34.8, "PBEsol": 92.5, "LDA": 38.3}, "static_permittivity_normal_to_the_film": {"r²SCAN+rVV10": 48.3, "r²SCAN": 38.8, "PBEsol": 166.1, "LDA": 50.8}, "static_permittivity's_principal_values": {"r²SCAN+rVV10": [19.2, 33.9, 61.6], "r²SCAN": [18.3, 34.2, 51.9], "PBEsol": [19.5, 33.0, 225.0], "LDA": [22.3, 33.0, 59.6]}, "mean_optical_permittivity": {"r²SCAN+rVV10": 4.88, "r²SCAN": 4.83, "PBEsol": 5.29, "LDA": 5.5}, "gap_eV": {"r²SCAN+rVV10": 4.34, "r²SCAN": 4.46, "PBEsol": 3.83, "LDA": 3.89, "HSE06": 5.46}, "lattice_constants_A": {"r²SCAN+rVV10": [5.328, 5.151, 5.142], "r²SCAN": [5.38, 5.169, 5.163], "PBEsol": [5.321, 5.146, 5.137], "LDA": [5.14, 5.059, 5.047]}, "share_of_Hf_and_Zr_with_eight_bonds_of_those_that_vacancies_allow": {"r²SCAN+rVV10": 0.23, "r²SCAN": 0.23, "PBEsol": 0.19, "LDA": 0.91}, "what_explains_them_in_r²SCAN+rVV10": {"angles_deg": [85.8, 86.2, 85.7], "volume_per_cation_site_A3": 35.02, "density_g_per_cm3": 5.96, "by_element": {"La": {"coordination": 7.1, "bond_A": 2.429, "bader_charge_e": 2.16, "mean_born_charge_e": 4.29, "shift_against_O_pm_per_MV_per_cm": 1.34}, "Zr": {"coordination": 6.2, "bond_A": 2.13, "bader_charge_e": 2.68, "mean_born_charge_e": 5.26, "shift_against_O_pm_per_MV_per_cm": 2.19}, "O": {"coordination": 3.1, "bond_A": 2.14, "bader_charge_e": -1.34, "mean_born_charge_e": -2.64}}, "mean_stress_in_the_plane_GPa": 0.2, "anions'_mean_tetragonal_shift_along_a_b_c_A": [0.32, 0.02, 0.02], "vacancies'_and_guest_anions'_sites": [{"what": "anion vacancy", "bonded_sites": ["La", "Zr", "Zr"], "nearest_dopant_A": 2.0}], "effective_polar_frequency_per_cm": 226, "ions'_part_of_the_permittivity_33": {"linear": 42.6, "between fields of ±1 MV/cm": 47.1}}}, "monoclinic (P2₁/c)": {"orientation": "It has its long axis (when stress-free) at about 55° to the film's normal, its twofold axis at about 55° to the film's normal and the normal within its acute angle.", "mean_static_permittivity": {"r²SCAN+rVV10": 21.1, "PBEsol": 22.1, "LDA": 20.7}, "static_permittivity_normal_to_the_film": {"r²SCAN+rVV10": 22.8, "PBEsol": 24.2, "LDA": 22.3}, "static_permittivity's_principal_values": {"r²SCAN+rVV10": [16.7, 21.9, 24.7], "PBEsol": [17.1, 22.4, 26.8], "LDA": [16.7, 21.3, 24.1]}, "mean_optical_permittivity": {"r²SCAN+rVV10": 4.92, "PBEsol": 5.31, "LDA": 5.36}, "gap_eV": {"r²SCAN+rVV10": 3.83, "PBEsol": 3.39, "LDA": 3.32, "HSE06": 4.89}, "lattice_constants_A": {"r²SCAN+rVV10": [5.137, 5.143, 5.282], "PBEsol": [5.108, 5.157, 5.315], "LDA": [5.083, 5.099, 5.218]}, "no_value": {"r²SCAN": "It relaxed to a structure nearer to the tetragonal phase. It ended 0.34 Å rms from the pure tetragonal phase, with 1 atom over 0.7 Å from its sites, and 37% of the way to the monoclinic phase."}, "what_explains_them_in_r²SCAN+rVV10": {"angles_deg": [84.4, 86.7, 87.8], "volume_per_cation_site_A3": 34.65, "density_g_per_cm3": 6.024, "by_element": {"La": {"coordination": 6.2, "bond_A": 2.362, "bader_charge_e": 2.13, "mean_born_charge_e": 4.35, "shift_against_O_pm_per_MV_per_cm": 0.78}, "Zr": {"coordination": 6.4, "bond_A": 2.125, "bader_charge_e": 2.67, "mean_born_charge_e": 5.3, "shift_against_O_pm_per_MV_per_cm": 0.58}, "O": {"coordination": 3.3, "bond_A": 2.131, "bader_charge_e": -1.34, "mean_born_charge_e": -2.66}}, "mean_stress_in_the_plane_GPa": -7.0, "vacancies'_and_guest_anions'_sites": [{"what": "anion vacancy", "bonded_sites": ["La", "Zr", "Zr"], "nearest_dopant_A": 2.1}], "effective_polar_frequency_per_cm": 334, "ions'_part_of_the_permittivity_33": {"linear": 13.8, "between fields of ±1 MV/cm": 13.8}}}}, "changes": {"from": "ZrO2 with La on 6.25% of the cation sites and compensating vacancies on 1.56% of the O sites, as a (111) film at 0% biaxial strain", "the polar phase's static permittivity normal to the film": {"r²SCAN+rVV10": 4.2, "r²SCAN": 6.7, "methods_agree_on_the_sign": "yes"}, "the polar phase's e33, in C/m²": {"r²SCAN+rVV10": -1.18, "r²SCAN": -0.87, "methods_agree_on_the_sign": "yes"}, "the polar phase's d33 with its plane clamped, in pm/V": {"r²SCAN+rVV10": -8.68, "r²SCAN": -14.87, "methods_agree_on_the_sign": "yes"}, "the tetragonal phase's static permittivity normal to the film, with its fourfold axis at about 55° to the film's normal": {"r²SCAN+rVV10": -0.7, "r²SCAN": -9.9, "PBEsol": 118.9, "LDA": 1.5, "methods_agree_on_the_sign": "no"}}, "r²SCAN+rVV10_structure_of_the_polar_phase": {"cell_A": [[10.46, 0.228, 0.264], [0.178, 10.096, 0.264], [0.178, 0.228, 10.214]], "fractional_positions": {"La": "0.9972 0.0045 0.9923; 0.7467 0.5056 0.7542", "Zr": "0.9851 0.9912 0.5005; 0.0214 0.7518 0.7496; 0.0198 0.7559 0.2506; 0.9909 0.4917 0.0010; 0.9838 0.4903 0.4953; 0.0068 0.2554 0.7471; 0.0190 0.2603 0.2563; 0.7626 0.9799 0.7472; 0.7660 0.9919 0.2560; 0.7419 0.7678 0.0213; 0.7355 0.7609 0.4938; 0.7655 0.4901 0.2474; 0.7313 0.2542 0.0045; 0.7332 0.2564 0.5006; 0.4930 0.9976 0.9951; 0.4850 0.9990 0.4956; 0.5062 0.7689 0.7398; 0.5159 0.7589 0.2520; 0.4951 0.4929 0.0091; 0.4856 0.4895 0.5026; 0.5103 0.2539 0.7542; 0.5162 0.2574 0.2554; 0.2589 0.9882 0.7485; 0.2649 0.9900 0.2447; 0.2411 0.7544 0.9990; 0.2348 0.7573 0.4965; 0.2480 0.4789 0.7385; 0.2672 0.4885 0.2506; 0.2384 0.2638 0.0027; 0.2327 0.2531 0.4965", "O": "0.8632 0.8388 0.8711; 0.8856 0.8445 0.6238; 0.8723 0.8553 0.3766; 0.8769 0.8441 0.1345; 0.9460 0.5838 0.8187; 0.8267 0.5956 0.5533; 0.9364 0.5837 0.3070; 0.8132 0.5823 0.0528; 0.8691 0.3357 0.8803; 0.8790 0.3508 0.6194; 0.8658 0.3565 0.3761; 0.8883 0.3565 0.1282; 0.9212 0.0820 0.7854; 0.8080 0.0790 0.5615; 0.9321 0.0907 0.3202; 0.8106 0.0933 0.0854; 0.6199 0.8608 0.8746; 0.6311 0.8895 0.6245; 0.6146 0.8917 0.3744; 0.6337 0.9017 0.1281; 0.5790 0.6497 0.5798; 0.6892 0.6627 0.3187; 0.5778 0.6541 0.0852; 0.6051 0.3652 0.8858; 0.6233 0.3813 0.6236; 0.6186 0.3949 0.3737; 0.6361 0.3910 0.1283; 0.6657 0.1285 0.8423; 0.5633 0.1525 0.5780; 0.6777 0.1558 0.3315; 0.5616 0.1558 0.0827; 0.3690 0.8549 0.8696; 0.3801 0.8561 0.6152; 0.3657 0.8559 0.3698; 0.3937 0.8555 0.1180; 0.5228 0.5979 0.8358; 0.3307 0.5970 0.5852; 0.4324 0.5913 0.3265; 0.3287 0.5914 0.0757; 0.3641 0.3757 0.8710; 0.3767 0.3495 0.6239; 0.3696 0.3570 0.3775; 0.3842 0.3501 0.1261; 0.4194 0.0907 0.8201; 0.3155 0.0896 0.5741; 0.4284 0.0915 0.3223; 0.3219 0.0886 0.0673; 0.1264 0.8732 0.8622; 0.1344 0.8901 0.6189; 0.1156 0.8905 0.3722; 0.1477 0.8806 0.1292; 0.2046 0.6452 0.8274; 0.0779 0.6457 0.5778; 0.1832 0.6525 0.3285; 0.0681 0.6596 0.0674; 0.1129 0.3822 0.8731; 0.1275 0.3851 0.6211; 0.1191 0.3914 0.3720; 0.1404 0.4037 0.1235; 0.1666 0.1438 0.8354; 0.0641 0.1564 0.5661; 0.1860 0.1548 0.3278; 0.0844 0.1714 0.0919"}}, "notes_on_the_results": {"doubts": ["In r²SCAN+rVV10, r²SCAN and PBEsol the tetragonal cell has distorted with the cell's own period, and only 19 to 23% of the Hf and Zr that could have eight bonds keep them. That can halve its permittivity. The other methods are in a less distorted form.", "The methods disagree widely on the tetragonal phase's mean static permittivity: from 34.8 to 92.5."]}, "run_times": ["one phase's search with PET-MAD, and its r²SCAN+rVV10 relaxations in our DFT code, 6 runs (95 atoms): 707 to 3,604 s each on 4 vCPUs (AMD EPYC).", "one phase's r²SCAN+rVV10 relaxations in our DFT code as a clamped film, with starts and steps from PET-MAD, 3 runs (95 atoms): 134 to 449 s each on 8 vCPUs (AMD EPYC, Intel Xeon).", "r²SCAN+rVV10 relaxations and responses to fields and strains, for 3 phases, in our DFT code (95 atoms): 7,940 s on 16 vCPUs (Intel Xeon).", "the phases relaxed again in r²SCAN, in our DFT code, with steps from PET-MAD (95 atoms): 1,861 s on 8 vCPUs (Intel Xeon).", "r²SCAN relaxations and responses to fields and strains, for 2 phases, in our DFT code (95 atoms): 2,274 s on 16 vCPUs (Intel Xeon).", "the phases relaxed again in PBEsol, in our DFT code, with steps from PET-MAD (95 atoms): 450 s on 8 vCPUs (Intel Xeon).", "PBEsol relaxations and responses to fields and strains, for 2 phases, in our DFT code (95 atoms): 975 s on 16 vCPUs (Intel Xeon).", "the phases relaxed again in LDA, in our DFT code, with steps from PET-MAD (95 atoms): 417 s on 8 vCPUs (AMD EPYC).", "LDA relaxations and responses to fields and strains, for 2 phases, in our DFT code (95 atoms): 1,464 s on 16 vCPUs (Intel Xeon).", "HSE06 single points in our DFT code, with a search for lower electronic states (95 atoms): 1,054 s on 16 vCPUs (Intel Xeon)."]}